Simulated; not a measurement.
{"formula": "C7H7N3O2S", "space_group": "P-1", "property": "orbital make-up of the electronic states", "method": {"name": "r²SCAN+rVV10, with Löwdin's projections of the states", "program": "our DFT code", "known_error": "In our tests on 61 crystals, our DFT code and VASP agreed within 0.05 eV on a centre and 1 point on a share nine times in ten, but another choice of orbitals often changes a share by 10 to 60% of itself, and typically moves a centre by 0.1 eV, or by 0.3 for an early metal's d and 0.7 for a metal's p."}, "notes": ["Our DFT code projects the states on free atoms' orbitals, made orthogonal by Löwdin's method, and our own script averages over energy, so counts and shares are approximate.", "A shell's centre is the mean energy of the middle 80% of its filled states, over all its element's atoms, and its marks are the means around their 10% and 90% points. Its count includes its share of the bonds, so a formally empty shell has one too.", "Energies are from the valence-band top, and states are counted down to −12 eV. A shell may have gaps between its marks, so its centre is a mean and needn't be a level. Weight in a distant band can pull a mark far out, and the centre too.", "The shares of the highest filled and the lowest empty state are means over any states that are degenerate with them. Those within 0.3 eV can differ, since a flatter band nearby can outweigh that state.", "The rest of the states lies in shells that aren't named, such as most elements' outer s, or in no orbital, as between the atoms."], "caution": "Some of these results are doubtful; see the notes after them.", "structure": {"cell": {"a": 7.244, "b": 8.528, "c": 7.662, "alpha": 72.07, "beta": 71.05, "gamma": 68.16}, "sites": [["C", "2i", 0.1801, 0.233, 0.2247], ["C", "2i", 0.2157, 0.261, 0.0281], ["C", "2i", 0.1925, 0.3517, 0.3052], ["C", "2i", 0.2549, 0.4142, 0.9127], ["C", "2i", 0.236, 0.501, 0.1883], ["C", "2i", 0.2644, 0.5344, -0.007], ["C", "2i", 0.2925, 0.095, 0.7846], ["H", "2i", 0.0981, 0.0706, 0.0435], ["H", "2i", 0.146, 0.1163, 0.3138], ["H", "2i", 0.1708, 0.3285, 0.4563], ["H", "2i", 0.2726, 0.4413, 0.7615], ["H", "2i", 0.2912, 0.6546, 0.9068], ["H", "2i", 0.4678, 0.8905, 0.4426], ["H", "2i", 0.5306, 0.1903, 0.7395], ["O", "2i", 0.2525, 0.5861, 0.4396], ["O", "2i", 0.2898, 0.7568, 0.1635], ["N", "2i", 0.1971, 0.1376, 0.9562], ["N", "2i", 0.2592, 0.6218, 0.2697], ["N", "2i", 0.4549, 0.1466, 0.6825], ["S", "2i", 0.2014, 0.9784, 0.7081]], "relaxed_in": "r²SCAN+rVV10", "starting_structure": "a measured one from the Crystallography Open Database"}, "values": {"filled_shells": {"C 2p": {"electrons_per_atom": 2.6, "centre_eV": -5.16, "lower_mark_eV": -9.7, "upper_mark_eV": -1.3}, "H 1s": {"electrons_per_atom": 0.6, "centre_eV": -6.72, "lower_mark_eV": -10.3, "upper_mark_eV": -3.6}, "O 2p": {"electrons_per_atom": 4.4, "centre_eV": -3.82, "lower_mark_eV": -8.6, "upper_mark_eV": -1.6}, "N 2p": {"electrons_per_atom": 3.2, "centre_eV": -6.4, "lower_mark_eV": -9.9, "upper_mark_eV": -1.0}, "S 3p": {"electrons_per_atom": 4.4, "centre_eV": -1.08, "lower_mark_eV": -4.6, "upper_mark_eV": -0.1}}, "shares_within_0.3_eV_of_the_valence_band_top_percent": {"S 3p": 69, "N 2p": 13, "C 2p": 12, "O 2p": 2, "H 1s": 1, "the rest": 2}, "shares_within_0.3_eV_of_the_conduction_band_bottom_percent": {"O 2p": 38, "C 2p": 30, "N 2p": 27, "S 3p": 2, "H 1s": 1, "the rest": 3}, "shares_of_the_highest_filled_state_percent": {"S 3p": 57, "C 2p": 21, "N 2p": 19, "O 2p": 3, "the rest": 1}, "shares_of_the_lowest_empty_state_percent": {"O 2p": 37, "C 2p": 31, "N 2p": 27, "S 3p": 2, "H 1s": 1, "the rest": 3}}, "ground_state": {"method": "r²SCAN+rVV10", "program": "our DFT code", "energy_above_hull_meV_per_atom": 325, "magnetic_order": "none"}, "notes_on_the_results": {"notes": ["What a shell has below the lowest energy that is counted, as in the 2s bands of N, O and F, is left out, so its count can be short. That limit may run through a band here, so the marks and centres of H 1s may depend on it.", "The remaining notes are on the crystal's structure and ground state.", "Its volume ends 9% smaller and its cell's a ends 11% shorter than in the measured structure from which it began. The calculation leaves out thermal and zero-point expansion.", "In our tests on crystals of molecules, so narrow a gap in r²SCAN+rVV10 was typically 25 to 40% narrower than HSE06's, which may itself be too narrow."]}, "run_times": {"this_property": ["Our DFT code, r²SCAN+rVV10 single point with density of states (40 atoms, 4×4×4 k-mesh, 504-point k-mesh for the density of states): 73 s on 16 vCPUs (AMD EPYC)."]}}